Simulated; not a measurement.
{"fragment": "Mo(CH2CHCH2)Cp(CO)2", "formula": "MoC10H10O2", "covered_by": "(Cp)*, 2 in the cell, or 1.1 a nm²", "abbreviations": {"Cp": "cyclopentadienyl, C5H5"}, "face": "Mo(110)", "about": "Part of a network of reactions for the thermal atomic layer deposition of Mo on itself. The slab was cut from the crystal at rev-vdW-DF2's lattice (a = 3.149 Å), and is 6.7 Å thick, with its lowest 50% of atoms held. In rev-vdW-DF2's tests of this slab with Cl, CO and an adatom, a finer k-mesh than the energies' moved an energy of adsorption by up to 0.03 eV (1.5%), a wider cell (where the site was the same) by 0.02 eV (0.8%), and more held layers by 0.02 eV (0.9%), where the percentages are of those energies' mean size. ", "method": "Plane-wave PAW DFT in our DFT code. rev-vdW-DF2 made the structures and vibrations, from starts that learned potentials proposed, and r²SCAN+rVV10, optB88-vdW and RPBE are single points on those structures. optB88-vdW is close kin to rev-vdW-DF2, so their agreement shows little. RPBE has no dispersion, so it binds large fragments too weakly, to the slab and to each other. A star marks what is adsorbed. Energies are electronic, with no zero-point energy unless they say so. PET-MAD ran with D3 dispersion. The slab is Mo100, with its lowest 50 atoms held, in a cell of 1.75 nm² by 25 Å, with a dipole correction. Its k-mesh is 2×2 shifted for structures and 3×3 for energies, which are extrapolated from a Gaussian smearing of 0.2 eV. Each energy had a search for lower electronic states. rev-vdW-DF2's also tested for a magnet, and the other methods have spin only where it found one. In a bond or a structure the slab's atoms are marked (s) and the layer's (l), and z is from the slab's highest atom under the layer alone. Atoms count as bonded within 1.22 times the sum of their covalent radii plus 0.1 Å, and hollows of different stacking aren't told apart. Wavenumbers are with the slab held still, so by the reduced mass the stretch of a bond to one of its atoms is too low, by up to about half where that atom is much the lighter. The layer is held still too, so the stretch of a heavy atom's bond to one of its light atoms can be several times too low. The layer's copies are spectators, and whatever the equation names is added to them. Every structure has that same count, which stay whole on the slab but are arranged anew, and its energy is taken against the layer alone, as its own search arranged it, which needn't be the lowest way. What is added can squeeze the spectators into the rest of a small cell, which can cost more than on a wide face at this coverage. Only a metal atom that is added, bare or in a complex, may bond to spectators, and not if one of its ligands is their like. Any other bond to one counts as another species, and so as another step. Whether such a layer would form, or last at a process's temperature, isn't tested here.", "the_layer_alone_in_rev-vdW-DF2": {"copies_by_their_bonds": {"C to 1 Mo; C to 2 Mo (×4)": 2}}, "known_errors": ["Against 9 binding energies of H, O and small molecules on Ru, Rh and Ir, derived from measurements, the mean absolute error was 0.33 eV (29% of the mean size) in rev-vdW-DF2, 0.49 (43%) in r²SCAN+rVV10, 0.33 (29%) in optB88-vdW and 0.29 (25%) in RPBE. In rev-vdW-DF2, all of them were too strong. RPBE's error is mostly that of NH₃ and two alkanes, which it binds too weakly or not at all. In rev-vdW-DF2, 7 differences between them of over 0.2 eV (0.61 on average) were 25% off, and 100% had the right sign. So rev-vdW-DF2 missed our pass mark (0.2 eV and 25%, with differences under 50% off and 85% right in sign). Trends between faces are barely tested. No measured case had a halogen, a precursor or a large ligand, or was on Mo or a compound.", "In all 26 whole reactions that were checked against tabulated enthalpies (of metal halides, carbonyls and RuO₄), all four methods put the way from the gaseous precursor to the film too far uphill, by a mean 1.6 to 1.9 eV a molecule (47% to 57% of the mean size). Their spread doesn't show this error, and how it's shared among the steps is unknown.", "That check is of clean faces. Among spectators only two values were checked, water's binding among O on Ru and CO's barrier to burning among O on Rh (with 0.44 of a layer, against the measured 0.5), and the mean absolute error was 0.18 eV (20% of the mean size) in rev-vdW-DF2, 0.33 (37%) in r²SCAN+rVV10, 0.18 (21%) in optB88-vdW and 0.27 (30%) in RPBE. These are too few for a pass.", "A lower arrangement may exist. A fragment that is no step's reactant has seldom had such a start.", "Of 161 random states and tops on covered faces, a search twice as long from another seed found one lower by over 0.1 eV for 29 (18%), by 1.12 eV at most, and only a higher one for 25. It found one for 1 of the 2 that had none.", "In 14 random cases with no spin in the narrower cells, VASP's r²SCAN+rVV10 gave the saddles' heights over their two ends within 0.008 eV of this program's on average (1.0% of their mean size), and 0.04 eV at worst."], "search": "The learned potential PET-MAD relaxed 56 starts, and then 32 changes to the lowest. The starts brought the free molecule down onto the layer or into a hole in it, or took its poses from the clean face, so a lower form may lie behind a barrier. Some were set aside, as it broke up (6 starts). Another learned potential relaxed the lowest again. DFT relaxed 4 of the proposed structures.", "reaction": "Mo(CH2CHCH2)Cp(CO)2(g) → Mo(CH2CHCH2)Cp(CO)2*", "its_energy_eV": {"covered": {"rev-vdW-DF2": -5.13, "r²SCAN+rVV10": -5.71, "optB88-vdW": -4.83, "RPBE": -2.16, "range": "3.55 eV, 80% of their mean size (0.88 eV without RPBE)", "signs": "agree"}, "clean": {"rev-vdW-DF2": -5.17, "r²SCAN+rVV10": -5.74, "optB88-vdW": -4.85, "RPBE": -2.33}}, "rise_from_the_clean_face_eV": {"rev-vdW-DF2": 0.05, "r²SCAN+rVV10": 0.04, "optB88-vdW": 0.02, "RPBE": 0.17, "range": "0.15 eV, of values near zero (0.03 eV without RPBE)", "signs": "too near zero to tell"}, "entrance": "PET-MAD pressed the molecule through the layer onto the slab and lifted it off in several ways, and DFT relaxed only the highest point of the lowest one or two, with the height of its centre held and springs that keep its bonds from stretching far, which can raise it. A point whose layer then moved by over 0.8 Å is passed over, so the easiest way in may be lower. It lay 4.1 Å from the slab, and at -0.35 eV against the free molecule in rev-vdW-DF2. So no clear barrier over the gas was seen, but the potential may hide one further in.", "in_rev-vdW-DF2": {"bonded": "Mo to 4 Mo; C to 3 Mo (×3); H to 1 Mo; C to 1 Mo; C to 2 Mo; O to 1 Mo; O to 2 Mo", "bonded_on_the_clean_face": "Mo to 4 Mo; C to 3 Mo (×3); H to 1 Mo; C to 1 Mo; C to 2 Mo; O to 1 Mo; O to 2 Mo", "bonds_to_the_slab_Å": {"Mo1–Mo(s)": [2.63, 2.97, 3.17, 3.27], "C2–Mo(s)": [2.31, 2.34, 2.38], "H3–Mo(s)": [2.07], "C5–Mo(s)": [2.19], "C7–Mo(s)": [2.32, 2.43], "C20–Mo(s)": [2.14, 2.27, 2.34], "O21–Mo(s)": [2.08], "C22–Mo(s)": [2.09, 2.3, 2.36], "O23–Mo(s)": [2.13, 2.43]}, "own_bonds_Å": {"C2–H3": 1.16, "Mo1–C5": 2.62, "C2–C5": 1.5, "C5–C7": 1.47, "Mo1–C10": 2.39, "Mo1–C12": 2.37, "C10–C12": 1.42, "Mo1–C14": 2.35, "C12–C14": 1.42, "Mo1–C16": 2.38, "C14–C16": 1.43, "Mo1–C18": 2.42, "C10–C18": 1.43, "C16–C18": 1.41, "Mo1–C20": 2.12, "C20–O21": 1.34, "Mo1–C22": 2.08, "C22–O23": 1.37}, "bader_charge_e": -2.86, "bader_charges_e": {"Mo1": 1.12, "C2": -0.46, "C5": -0.29, "C7": -0.36, "C10": -0.15, "C12": -0.1, "C14": -0.12, "C16": -0.1, "C18": -0.13, "C20": -0.2, "O21": -1.08, "C22": -0.27, "O23": -1.09}, "work_function_eV": {"the_layer_alone": 4.06, "with_it": 3.58}, "wavenumbers_cm-1": "58 80 87 129 138 147 166 174 203 214 243 268 302 315 320 326 336 359 364 382 390 431 433 496 523 569 578 589 610 671 714 786 812 816 820 825 893 906 917 963 986 996 1007 1021 1047 1054 1061 1074 1082 1115 1118 1204 1249 1289 1337 1352 1355 1415 1426 2372 2612 2692 2988 3059 3126 3135 3140 3155 3161", "to_the_nearest_spectators_Å": ["O23–H(l) 2.50", "O21–H(l) 2.58"], "structure_Å": "Mo1 0.00 0.00 2.23; C2 -1.57 -3.39 1.61; H3 -2.52 -3.99 1.89; H4 -0.72 -3.99 2.03; C5 -1.65 -2.04 2.25; H6 -1.23 -2.00 3.25; C7 -2.94 -1.38 1.96; H8 -3.82 -2.09 2.08; H9 -3.11 -0.43 2.49; C10 0.49 -0.77 4.44; H11 0.66 -1.83 4.65; C12 1.50 0.16 4.05; H13 2.55 -0.06 3.90; C14 0.88 1.43 3.87; H15 1.37 2.34 3.53; C16 -0.51 1.28 4.17; H17 -1.25 2.08 4.11; C18 -0.75 -0.06 4.52; H19 -1.71 -0.48 4.80; C20 -0.81 1.80 1.46; O21 -0.84 3.05 1.94; C22 1.88 -0.22 1.36; O23 3.20 -0.12 1.69; Mo(s) -1.36 -1.59 0.13; Mo(s) -2.14 1.02 -0.03; Mo(s) 1.41 -1.63 -0.11; Mo(s) 0.64 1.03 -0.11; Mo(s) -3.06 -4.12 -0.11; Mo(s) -0.28 -4.19 -0.13; Mo(s) -4.06 -1.48 -0.07; Mo(s) -0.31 3.54 -0.02; Mo(s) 3.25 1.04 -0.10; Mo(s) 4.21 -1.49 -0.05; H(l) 5.48 0.24 2.66; H(l) -0.15 5.47 2.50"}, "doubts": ["Some of these results are doubtful; see the notes after them."], "notes_on_the_results": {"doubts": ["On PET-MAD 6 of 56 starts of Mo(CH2CHCH2)Cp(CO)2* broke up, so it may split where it reaches the slab, as most of those starts put it in a ready hole in the layer. Its state is only the lowest that stayed whole.", "On PET-MAD 19 of 112 starts of Mo(CH2CHCH2)Cp(CO)2* on the clean face broke up, so it may split as it lands. Its state is only the lowest that stayed whole."]}, "run_times": ["a search for a fragment's layers with the learned potential PET-MAD (190 atoms): 2,971 s on 16 vCPUs (AMD EPYC).", "anneals by molecular dynamics, and relaxations with a learned potential, and not DFT (120 atoms): 97 s on one shared H100.", "relaxations with a learned potential, and not DFT, 2 runs (120 to 143 atoms): 1 to 2 s each on one shared H100.", "rev-vdW-DF2 relaxation of a slab in our DFT code, 8 runs (120 to 143 atoms): 166 to 2,980 s each on 16 vCPUs (AMD EPYC, Intel Xeon).", "rev-vdW-DF2 single point on a slab in our DFT code, with a search for lower electronic states, 4 runs (120 to 143 atoms): 59 to 1,034 s each on 16 vCPUs (AMD EPYC, Intel Xeon).", "a search for a fragment's poses with the learned potential PET-MAD (123 atoms): 1,533 s on 16 vCPUs (AMD EPYC).", "a search for a fragment's poses among spectators with the learned potential PET-MAD (143 atoms): 2,875 s on 16 vCPUs (Intel Xeon).", "r²SCAN+rVV10 single point on a slab in our DFT code, with a search for lower electronic states, 4 runs (120 to 143 atoms): 259 to 760 s each on 16 vCPUs (AMD EPYC, Intel Xeon).", "optB88-vdW single point on a slab in our DFT code, with a search for lower electronic states, 4 runs (120 to 143 atoms): 110 to 403 s each on 16 vCPUs (AMD EPYC, Intel Xeon).", "RPBE single point on a slab in our DFT code, with a search for lower electronic states, 4 runs (120 to 143 atoms): 79 to 265 s each on 16 vCPUs (AMD EPYC, Intel Xeon).", "a run of our DFT code that needed more memory, 3 runs (120 to 143 atoms): 350 to 1,087 s each on 16 vCPUs (AMD EPYC, Intel Xeon).", "rev-vdW-DF2 single point on a slab in our DFT code, with a search for lower electronic states, 3 runs (120 to 143 atoms): 353 to 438 s each on 32 vCPUs (AMD EPYC, Intel Xeon).", "rev-vdW-DF2 force constants of an adsorbate by finite differences in our DFT code, 4 runs (143 atoms): 1,364 to 2,879 s each on 16 vCPUs (AMD EPYC, Intel Xeon).", "rev-vdW-DF2 relaxation with a molecule's height held in our DFT code, with the learned potential PET-MAD choosing the steps, 2 runs (143 atoms): 611 to 633 s each on 16 vCPUs (AMD EPYC)."]}